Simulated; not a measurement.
{"series": "Core levels after adsorption of SiH(NMe2)3 on metals with adsorbed O", "what_changes": "the metal, with its usual cover of O", "about": "These values are gathered from the members' own records, and the series may have further members that aren't given here. A pair of members is compared in the methods that have both. The methods disagree on it if two put it in opposite orders, each by more than any stated margin, and it's otherwise too close to tell if one is within that margin. Signs are counted likewise. A percentage is null where the mean size is within the margin. Agreement between methods doesn't show that they're right.", "quantities": [{"quantity": "Si 2p3/2 binding energy from the Fermi level, in eV", "methods_and_checks": ["Plane-wave PAW DFT in VASP 6.6.1, as the difference of total energies with and without a core hole, corrected on a surface for the hole's periodic images. Each functional takes the same structure, which r²SCAN+rVV10 in our DFT code relaxed, mostly from a learned potential's proposal. Each element's binding energies are tied to one measured line, so the functionals' agreement on their size shows little, and it's their changes between members that test them. The runs have a frozen core, and on our test molecules r²SCAN's 2p shifts of Al, Si, P and S were on average 6 to 7% larger than all-electron PySCF's, by up to 0.6 eV, and some metals' were off by as large a share or more. A small shift whose initial- and final-state parts nearly cancel can be off by a larger one. A member with unlike atoms of an element gives the sort that its note names. Unless the quantity names an element, that atom can be of another element from one member to the next, as the one that binds comes first. Outside metals each face has its own zero, its vacuum level, so a change of binding energy between faces includes that of their potentials, and spectra wouldn't show it as it stands. Members can differ in their site and coverage, and their own records have the known errors."], "members": [{"member": "Ru(0001), with a quarter layer of O in hcp hollows (2×2)", "note": "2p3/2 of Si in SiH(NMe2)3, bonded to H and 3 N; its sort is unchecked against measurements", "r²SCAN": 101.4, "RPBE": 101.35, "PBEsol": 101.3}, {"member": "Ir(111), with a quarter layer of O in fcc hollows (2×2)", "note": "2p3/2 of Si in SiH(NMe2)3, bonded to 3 N and H; its sort is unchecked against measurements", "r²SCAN": 100.97, "RPBE": 100.94, "PBEsol": 100.88}], "agreement": {"margin": 0.1, "all methods": {"on_each_member's_sign": {"agree": 2, "disagree": 0}, "on_each_pair's_order": {"agree": 1, "disagree": 0}}, "RPBE against r²SCAN": {"on_each_member's_sign": {"agree": 2, "disagree": 0}, "on_each_pair's_order": {"agree": 1, "disagree": 0}, "mean_difference": -0.04, "mean_absolute_difference_as_percent_of_the_mean_size": 0.0, "mean_absolute_difference_in_changes_between_members_as_percent_of_their_mean_size": 4.7}, "PBEsol against r²SCAN": {"on_each_member's_sign": {"agree": 2, "disagree": 0}, "on_each_pair's_order": {"agree": 1, "disagree": 0}, "mean_difference": -0.095, "mean_absolute_difference_as_percent_of_the_mean_size": 0.1, "mean_absolute_difference_in_changes_between_members_as_percent_of_their_mean_size": 2.3}}}, {"quantity": "shift from free SiH(NMe2)3's Si bonded to H and 3 N, in eV", "methods_and_checks": ["Plane-wave PAW DFT in VASP 6.6.1, as the difference of total energies with and without a core hole, corrected on a surface for the hole's periodic images. Each functional takes the same structure, which r²SCAN+rVV10 in our DFT code relaxed, mostly from a learned potential's proposal. Each element's binding energies are tied to one measured line, so the functionals' agreement on their size shows little, and it's their changes between members that test them. The runs have a frozen core, and on our test molecules r²SCAN's 2p shifts of Al, Si, P and S were on average 6 to 7% larger than all-electron PySCF's, by up to 0.6 eV, and some metals' were off by as large a share or more. A small shift whose initial- and final-state parts nearly cancel can be off by a larger one. A member with unlike atoms of an element gives the sort that its note names. Unless the quantity names an element, that atom can be of another element from one member to the next, as the one that binds comes first. Outside metals each face has its own zero, its vacuum level, so a change of binding energy between faces includes that of their potentials, and spectra wouldn't show it as it stands. Members can differ in their site and coverage, and their own records have the known errors."], "members": [{"member": "Ru(0001), with a quarter layer of O in hcp hollows (2×2)", "note": "2p3/2 of Si in SiH(NMe2)3, bonded to H and 3 N; counted from free SiH(NMe2)3's Si bonded to H and 3 N; its sort is unchecked against measurements", "r²SCAN": 0.45, "RPBE": 0.3, "PBEsol": 0.52}, {"member": "Ir(111), with a quarter layer of O in fcc hollows (2×2)", "note": "2p3/2 of Si in SiH(NMe2)3, bonded to 3 N and H; counted from free SiH(NMe2)3's Si bonded to H and 3 N; its sort is unchecked against measurements", "r²SCAN": 0.52, "RPBE": 0.35, "PBEsol": 0.53}], "agreement": {"margin": 0.1, "all methods": {"on_each_member's_sign": {"agree": 2, "disagree": 0}, "on_each_pair's_order": {"agree": 0, "disagree": 0, "too_close_to_tell": 1}}, "RPBE against r²SCAN": {"on_each_member's_sign": {"agree": 2, "disagree": 0}, "on_each_pair's_order": {"agree": 0, "disagree": 0, "too_close_to_tell": 1}, "mean_difference": -0.16, "mean_absolute_difference_as_percent_of_the_mean_size": 33.0, "mean_absolute_difference_in_changes_between_members_as_percent_of_their_mean_size": null}, "PBEsol against r²SCAN": {"on_each_member's_sign": {"agree": 2, "disagree": 0}, "on_each_pair's_order": {"agree": 0, "disagree": 0, "too_close_to_tell": 1}, "mean_difference": 0.04, "mean_absolute_difference_as_percent_of_the_mean_size": 8.2, "mean_absolute_difference_in_changes_between_members_as_percent_of_their_mean_size": null}}}, {"quantity": "N 1s binding energy from the Fermi level, in eV", "methods_and_checks": ["Plane-wave PAW DFT in VASP 6.6.1, as the difference of total energies with and without a core hole, corrected on a surface for the hole's periodic images. Each functional takes the same structure, which r²SCAN+rVV10 in our DFT code relaxed, mostly from a learned potential's proposal. Each element's binding energies are tied to one measured line, so the functionals' agreement on their size shows little, and it's their changes between members that test them. The runs have a frozen core, and on our test molecules r²SCAN's 2p shifts of Al, Si, P and S were on average 6 to 7% larger than all-electron PySCF's, by up to 0.6 eV, and some metals' were off by as large a share or more. A small shift whose initial- and final-state parts nearly cancel can be off by a larger one. A member with unlike atoms of an element gives the sort that its note names. Unless the quantity names an element, that atom can be of another element from one member to the next, as the one that binds comes first. Outside metals each face has its own zero, its vacuum level, so a change of binding energy between faces includes that of their potentials, and spectra wouldn't show it as it stands. Members can differ in their site and coverage, and their own records have the known errors."], "members": [{"member": "Ru(0001), with a quarter layer of O in hcp hollows (2×2)", "note": "1s of N in SiH(NMe2)3, bonded to 2 C and Si; its sort is unchecked against measurements", "r²SCAN": 398.99, "RPBE": 399.0, "PBEsol": 399.08}, {"member": "Ir(111), with a quarter layer of O in fcc hollows (2×2)", "note": "1s of N in SiH(NMe2)3, bonded to 2 C and Si; its sort is unchecked against measurements", "r²SCAN": 398.52, "RPBE": 398.58, "PBEsol": 398.66}], "agreement": {"margin": 0.1, "all methods": {"on_each_member's_sign": {"agree": 2, "disagree": 0}, "on_each_pair's_order": {"agree": 1, "disagree": 0}}, "RPBE against r²SCAN": {"on_each_member's_sign": {"agree": 2, "disagree": 0}, "on_each_pair's_order": {"agree": 1, "disagree": 0}, "mean_difference": 0.035, "mean_absolute_difference_as_percent_of_the_mean_size": 0.0, "mean_absolute_difference_in_changes_between_members_as_percent_of_their_mean_size": 10.6}, "PBEsol against r²SCAN": {"on_each_member's_sign": {"agree": 2, "disagree": 0}, "on_each_pair's_order": {"agree": 1, "disagree": 0}, "mean_difference": 0.115, "mean_absolute_difference_as_percent_of_the_mean_size": 0.0, "mean_absolute_difference_in_changes_between_members_as_percent_of_their_mean_size": 10.6}}}, {"quantity": "shift from free SiH(NMe2)3's N bonded to 2 C and Si, in eV", "methods_and_checks": ["Plane-wave PAW DFT in VASP 6.6.1, as the difference of total energies with and without a core hole, corrected on a surface for the hole's periodic images. Each functional takes the same structure, which r²SCAN+rVV10 in our DFT code relaxed, mostly from a learned potential's proposal. Each element's binding energies are tied to one measured line, so the functionals' agreement on their size shows little, and it's their changes between members that test them. The runs have a frozen core, and on our test molecules r²SCAN's 2p shifts of Al, Si, P and S were on average 6 to 7% larger than all-electron PySCF's, by up to 0.6 eV, and some metals' were off by as large a share or more. A small shift whose initial- and final-state parts nearly cancel can be off by a larger one. A member with unlike atoms of an element gives the sort that its note names. Unless the quantity names an element, that atom can be of another element from one member to the next, as the one that binds comes first. Outside metals each face has its own zero, its vacuum level, so a change of binding energy between faces includes that of their potentials, and spectra wouldn't show it as it stands. Members can differ in their site and coverage, and their own records have the known errors."], "members": [{"member": "Ru(0001), with a quarter layer of O in hcp hollows (2×2)", "note": "1s of N in SiH(NMe2)3, bonded to 2 C and Si; counted from free SiH(NMe2)3's N bonded to 2 C and Si; its sort is unchecked against measurements", "r²SCAN": 0.46, "RPBE": 0.32, "PBEsol": 0.47}, {"member": "Ir(111), with a quarter layer of O in fcc hollows (2×2)", "note": "1s of N in SiH(NMe2)3, bonded to 2 C and Si; counted from free SiH(NMe2)3's N bonded to 2 C and Si; its sort is unchecked against measurements", "r²SCAN": 0.49, "RPBE": 0.35, "PBEsol": 0.48}], "agreement": {"margin": 0.1, "all methods": {"on_each_member's_sign": {"agree": 2, "disagree": 0}, "on_each_pair's_order": {"agree": 0, "disagree": 0, "too_close_to_tell": 1}}, "RPBE against r²SCAN": {"on_each_member's_sign": {"agree": 2, "disagree": 0}, "on_each_pair's_order": {"agree": 0, "disagree": 0, "too_close_to_tell": 1}, "mean_difference": -0.14, "mean_absolute_difference_as_percent_of_the_mean_size": 29.5, "mean_absolute_difference_in_changes_between_members_as_percent_of_their_mean_size": null}, "PBEsol against r²SCAN": {"on_each_member's_sign": {"agree": 2, "disagree": 0}, "on_each_pair's_order": {"agree": 0, "disagree": 0, "too_close_to_tell": 1}, "mean_difference": 0.0, "mean_absolute_difference_as_percent_of_the_mean_size": 2.1, "mean_absolute_difference_in_changes_between_members_as_percent_of_their_mean_size": null}}}, {"quantity": "C 1s binding energy from the Fermi level, in eV", "methods_and_checks": ["Plane-wave PAW DFT in VASP 6.6.1, as the difference of total energies with and without a core hole, corrected on a surface for the hole's periodic images. Each functional takes the same structure, which r²SCAN+rVV10 in our DFT code relaxed, mostly from a learned potential's proposal. Each element's binding energies are tied to one measured line, so the functionals' agreement on their size shows little, and it's their changes between members that test them. The runs have a frozen core, and on our test molecules r²SCAN's 2p shifts of Al, Si, P and S were on average 6 to 7% larger than all-electron PySCF's, by up to 0.6 eV, and some metals' were off by as large a share or more. A small shift whose initial- and final-state parts nearly cancel can be off by a larger one. A member with unlike atoms of an element gives the sort that its note names. Unless the quantity names an element, that atom can be of another element from one member to the next, as the one that binds comes first. Outside metals each face has its own zero, its vacuum level, so a change of binding energy between faces includes that of their potentials, and spectra wouldn't show it as it stands. Members can differ in their site and coverage, and their own records have the known errors."], "members": [{"member": "Ru(0001), with a quarter layer of O in hcp hollows (2×2)", "note": "1s of C in SiH(NMe2)3, bonded to 3 H and N; its own record has a doubt; its sort is unchecked against measurements. With a hole in every cell the work function is under 2 eV, so the species probably draws too many electrons.", "r²SCAN": 286.17, "RPBE": 286.22, "PBEsol": 286.11}, {"member": "Ir(111), with a quarter layer of O in fcc hollows (2×2)", "note": "1s of C in SiH(NMe2)3, bonded to 3 H and N; its sort is unchecked against measurements", "r²SCAN": 285.19, "RPBE": 285.23, "PBEsol": 285.14}], "agreement": {"margin": 0.1, "all methods": {"on_each_member's_sign": {"agree": 2, "disagree": 0}, "on_each_pair's_order": {"agree": 1, "disagree": 0}}, "RPBE against r²SCAN": {"on_each_member's_sign": {"agree": 2, "disagree": 0}, "on_each_pair's_order": {"agree": 1, "disagree": 0}, "mean_difference": 0.045, "mean_absolute_difference_as_percent_of_the_mean_size": 0.0, "mean_absolute_difference_in_changes_between_members_as_percent_of_their_mean_size": 1.0}, "PBEsol against r²SCAN": {"on_each_member's_sign": {"agree": 2, "disagree": 0}, "on_each_pair's_order": {"agree": 1, "disagree": 0}, "mean_difference": -0.055, "mean_absolute_difference_as_percent_of_the_mean_size": 0.0, "mean_absolute_difference_in_changes_between_members_as_percent_of_their_mean_size": 1.0}}}, {"quantity": "shift from free SiH(NMe2)3's C bonded to 3 H and N, in eV", "methods_and_checks": ["Plane-wave PAW DFT in VASP 6.6.1, as the difference of total energies with and without a core hole, corrected on a surface for the hole's periodic images. Each functional takes the same structure, which r²SCAN+rVV10 in our DFT code relaxed, mostly from a learned potential's proposal. Each element's binding energies are tied to one measured line, so the functionals' agreement on their size shows little, and it's their changes between members that test them. The runs have a frozen core, and on our test molecules r²SCAN's 2p shifts of Al, Si, P and S were on average 6 to 7% larger than all-electron PySCF's, by up to 0.6 eV, and some metals' were off by as large a share or more. A small shift whose initial- and final-state parts nearly cancel can be off by a larger one. A member with unlike atoms of an element gives the sort that its note names. Unless the quantity names an element, that atom can be of another element from one member to the next, as the one that binds comes first. Outside metals each face has its own zero, its vacuum level, so a change of binding energy between faces includes that of their potentials, and spectra wouldn't show it as it stands. Members can differ in their site and coverage, and their own records have the known errors."], "members": [{"member": "Ru(0001), with a quarter layer of O in hcp hollows (2×2)", "note": "1s of C in SiH(NMe2)3, bonded to 3 H and N; counted from free SiH(NMe2)3's C bonded to 3 H and N; its own record has a doubt; its sort is unchecked against measurements. With a hole in every cell the work function is under 2 eV, so the species probably draws too many electrons.", "r²SCAN": 0.25, "RPBE": 0.19, "PBEsol": 0.3}, {"member": "Ir(111), with a quarter layer of O in fcc hollows (2×2)", "note": "1s of C in SiH(NMe2)3, bonded to 3 H and N; counted from free SiH(NMe2)3's C bonded to 3 H and N; its sort is unchecked against measurements", "r²SCAN": -0.23, "RPBE": -0.35, "PBEsol": -0.24}], "agreement": {"margin": 0.1, "all methods": {"on_each_member's_sign": {"agree": 2, "disagree": 0}, "on_each_pair's_order": {"agree": 1, "disagree": 0}}, "RPBE against r²SCAN": {"on_each_member's_sign": {"agree": 2, "disagree": 0}, "on_each_pair's_order": {"agree": 1, "disagree": 0}, "mean_difference": -0.09, "mean_absolute_difference_as_percent_of_the_mean_size": 37.5, "mean_absolute_difference_in_changes_between_members_as_percent_of_their_mean_size": 12.5}, "PBEsol against r²SCAN": {"on_each_member's_sign": {"agree": 2, "disagree": 0}, "on_each_pair's_order": {"agree": 1, "disagree": 0}, "mean_difference": 0.02, "mean_absolute_difference_as_percent_of_the_mean_size": 12.5, "mean_absolute_difference_in_changes_between_members_as_percent_of_their_mean_size": 12.5}}}, {"quantity": "shift from the substrate's own line, of a surface atom that the species has changed, in eV", "methods_and_checks": ["Plane-wave PAW DFT in VASP 6.6.1, as the difference of total energies with and without a core hole, corrected on a surface for the hole's periodic images. Each functional takes the same structure, which r²SCAN+rVV10 in our DFT code relaxed, mostly from a learned potential's proposal. Each element's binding energies are tied to one measured line, so the functionals' agreement on their size shows little, and it's their changes between members that test them. The runs have a frozen core, and on our test molecules r²SCAN's 2p shifts of Al, Si, P and S were on average 6 to 7% larger than all-electron PySCF's, by up to 0.6 eV, and some metals' were off by as large a share or more. A small shift whose initial- and final-state parts nearly cancel can be off by a larger one. A member with unlike atoms of an element gives the sort that its note names. Unless the quantity names an element, that atom can be of another element from one member to the next, as the one that binds comes first. Outside metals each face has its own zero, its vacuum level, so a change of binding energy between faces includes that of their potentials, and spectra wouldn't show it as it stands. Members can differ in their site and coverage, and their own records have the known errors."], "members": [{"member": "Ru(0001), with a quarter layer of O in hcp hollows (2×2)", "note": "3d5/2 of surface Ru bonded to O, H and 9 Ru; its sort is unchecked against measurements", "r²SCAN": -0.05, "RPBE": -0.06, "PBEsol": -0.04}, {"member": "Ir(111), with a quarter layer of O in fcc hollows (2×2)", "note": "4f7/2 of surface Ir bonded to H and 9 Ir; its sort is unchecked against measurements", "r²SCAN": -0.41, "RPBE": -0.41, "PBEsol": -0.41}], "agreement": {"margin": 0.1, "all methods": {"on_each_member's_sign": {"agree": 1, "disagree": 0, "too_close_to_tell": 1}, "on_each_pair's_order": {"agree": 1, "disagree": 0}}, "RPBE against r²SCAN": {"on_each_member's_sign": {"agree": 1, "disagree": 0, "too_close_to_tell": 1}, "on_each_pair's_order": {"agree": 1, "disagree": 0}, "mean_difference": -0.005, "mean_absolute_difference_as_percent_of_the_mean_size": 2.2, "mean_absolute_difference_in_changes_between_members_as_percent_of_their_mean_size": 2.8}, "PBEsol against r²SCAN": {"on_each_member's_sign": {"agree": 1, "disagree": 0, "too_close_to_tell": 1}, "on_each_pair's_order": {"agree": 1, "disagree": 0}, "mean_difference": 0.005, "mean_absolute_difference_as_percent_of_the_mean_size": 2.2, "mean_absolute_difference_in_changes_between_members_as_percent_of_their_mean_size": 2.8}}}]}